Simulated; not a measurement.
{"material": "amorphous Al₀.₅Si₀.₅O₁.₅N₀.₁₇ on 4H-SiC", "family": "amorphous insulators on GaN and silicon carbide", "design": {"channel": "4H-SiC", "host": "Al", "guest": "Si", "share": 0.5, "nitrogen": 0.1}, "what": "one periodic stack of amorphous Al₀.₅Si₀.₅O₁.₅N₀.₁₇ and 4H-SiC(0001), with two interfaces", "formula": "Al21C120H24N7O75Si141", "method": "Quenched from the melt with the learned potential PET-MAD, and partly relaxed in r²SCAN with the channel's inner planes held. The barriers use this stack's line-up, HSE06 edges for the channel, and dielectric-dependent PBE0 edges for the vibrating glass. The channel is two mirrored halves, whose backs are capped with hydrogen and face each other across a gap.", "check_against_measurements": {"summary": "Barriers for holes were compared with 18 photoemission values from three groups, mostly of simple oxides on GaN. A change of insulator within one group's values was 0.63 eV off, against 1.03 eV for predicting no change, but among the metal oxides alone it was hardly better than predicting no change. Barriers for electrons failed the same check (1.6 eV off, no better than no change), and oxynitrides, the interface's own dipole and the other properties are unchecked.", "properties": {"barrier for holes": {"bar": "missed, with an error in a change of 0.63 eV, where 0.5 was allowed and predicting no change gives 1.03", "least_change_taken_as_resolved": "0.65 eV"}}, "failed": {"barrier for electrons": "an error in a change of 1.63 eV, against a bar of 0.50 and 1.60 for predicting no change"}}, "known_limit": "Against 12 measured cases on GaN and SiC, ten of this method's conduction edges were within about 0.8 eV, as often high as low. MgO's was about 3 eV too low, and that of an oxide of Al and Ti 1.5 eV too high. So a change in the barrier for electrons between insulators was no better than predicting none.", "caveats": ["By our own rule, a cell is partly crystallised if its cations' strongest Bragg peak is over half a perfect crystal's. Glassy ones have 0.15 to 0.4 of it, and some lie between.", "The hybrid's gaps of these glasses can miss those of real films by about 2 eV either way. Silica's is 9.9 eV against a measured 8.9 (Afanas'ev and Stesmans, 2000), and MgO's barriers on GaN are 2.3 eV for holes and 0.1 for electrons, against a measured 1.2 and 2.8 (Supardan and colleagues, 2019)."], "against_photoemission": "This very pair wasn't compared. In the check's Al₂O₃ on 4H-SiC, the insulator's conduction edge over the channel's valence edge is 0.82 eV below one group's measured value, and the barrier for holes is 0.71 eV above one group's measured value. In the check's Al₂Hf₂O₇ on 4H-SiC, the insulator's conduction edge over the channel's valence edge is 0.24 eV below one group's measured value, and the barrier for holes is 1.01 eV above one group's measured value. In the check's SiO₂ on 4H-SiC, the insulator's conduction edge over the channel's valence edge is 0.13 eV above one group's measured value, and the barrier for holes is 0.88 eV above one group's measured value. Nitrogen moves the valence edge, and this design may miss by another amount.", "quench_ps": 13.8, "partly_crystallised": false, "strongest_bragg_peak_of_the_cations": 0.16, "barriers_ev": {"electrons": 0.922, "holes": 3.432}, "r2scan_gap_at_one_k_point_ev": 1.872, "largest_force_left_ev_angstrom": 0.051, "structure_from_learned_potential": {"lattice_angstrom": [[9.228, 5.328, 0.0], [-9.228, 5.328, 0.0], [0.0, 0.0, 45.126]], "sites_fractional": [["Si", 0.0072, 0.5056, 0.6075], ["Si", 0.1656, 0.8395, 0.6066], ["Si", 0.9956, 0.0028, 0.6066], ["Si", 0.1659, 0.3283, 0.6069], ["Si", 0.3322, 0.6634, 0.6061], ["Si", 0.3323, 0.1628, 0.6078], ["Si", 0.5038, 0.5005, 0.6074], ["Si", 0.6641, 0.8329, 0.6101], ["Si", 0.4949, 0.996, 0.6082], ["Si", 0.6631, 0.3306, 0.608], ["Si", 0.8362, 0.6686, 0.6062], ["Si", 0.8283, 0.1716, 0.6086], ["C", 0.1686, 0.6713, 0.593], ["C", 0.3339, 0.0004, 0.5926], ["C", 0.1663, 0.1642, 0.5931], ["C", 0.3331, 0.4962, 0.5937], ["C", 0.4996, 0.8312, 0.5943], ["C", 0.4986, 0.3319, 0.5939], ["C", 0.6679, 0.6697, 0.5939], ["C", 0.8278, 0.0016, 0.5949], ["C", 0.6616, 0.1645, 0.5936], ["C", 0.8343, 0.4981, 0.5944], ["C", 0.9986, 0.8374, 0.5926], ["C", 0.0009, 0.3345, 0.5941], ["Si", 0.167, 0.6677, 0.5513], ["Si", 0.3338, 0.0003, 0.5514], ["Si", 0.1668, 0.166, 0.5514], ["Si", 0.3332, 0.4989, 0.5515], ["Si", 0.5004, 0.8333, 0.5519], ["Si", 0.4996, 0.3327, 0.5518], ["Si", 0.6668, 0.6679, 0.5518], ["Si", 0.8315, 0.9998, 0.5522], ["Si", 0.6655, 0.1661, 0.5518], ["Si", 0.8334, 0.4991, 0.5519], ["Si", 0.9999, 0.8345, 0.5512], ["Si", 0.9999, 0.3335, 0.5518], ["C", 0.1667, 0.5, 0.5377], ["C", 0.3333, 0.8333, 0.5377], ["C", 0.1667, 1.0, 0.5377], ["C", 0.3333, 0.3333, 0.5377], ["C", 0.5, 0.6667, 0.5377], ["C", 0.5, 0.1667, 0.5377], ["C", 0.6667, 0.5, 0.5377], ["C", 0.8333, 0.8333, 0.5377], ["C", 0.6667, 1.0, 0.5377], ["C", 0.8333, 0.3333, 0.5377], ["C", 0.0, 0.6667, 0.5377], ["C", 0.0, 0.1667, 0.5377], ["Si", 0.1667, 0.5, 0.4957], ["Si", 0.3333, 0.8333, 0.4957], ["Si", 0.1667, 1.0, 0.4957], ["Si", 0.3333, 0.3333, 0.4957], ["Si", 0.5, 0.6667, 0.4957], ["Si", 0.5, 0.1667, 0.4957], ["Si", 0.6667, 0.5, 0.4957], ["Si", 0.8333, 0.8333, 0.4957], ["Si", 0.6667, 1.0, 0.4957], ["Si", 0.8333, 0.3333, 0.4957], ["Si", 0.0, 0.6667, 0.4957], ["Si", 0.0, 0.1667, 0.4957], ["C", 0.1667, 0.6667, 0.4817], ["C", 0.3333, 0.0, 0.4817], ["C", 0.1667, 0.1667, 0.4817], ["C", 0.3333, 0.5, 0.4817], ["C", 0.5, 0.8333, 0.4817], ["C", 0.5, 0.3333, 0.4817], ["C", 0.6667, 0.6667, 0.4817], ["C", 0.8333, 0.0, 0.4817], ["C", 0.6667, 0.1667, 0.4817], ["C", 0.8333, 0.5, 0.4817], ["C", 0.0, 0.8333, 0.4817], ["C", 0.0, 0.3333, 0.4817], ["Si", 0.1667, 0.6667, 0.4399], ["Si", 0.3333, 0.0, 0.4399], ["Si", 0.1667, 0.1667, 0.4399], ["Si", 0.3333, 0.5, 0.4399], ["Si", 0.5, 0.8333, 0.4399], ["Si", 0.5, 0.3333, 0.4399], ["Si", 0.6667, 0.6667, 0.4399], ["Si", 0.8333, 0.0, 0.4399], ["Si", 0.6667, 0.1667, 0.4399], ["Si", 0.8333, 0.5, 0.4399], ["Si", 0.0, 0.8333, 0.4399], ["Si", 0.0, 0.3333, 0.4399], ["C", 1.0, 0.5, 0.4261], ["C", 0.1667, 0.8333, 0.4261], ["C", 0.0, 0.0, 0.4261], ["C", 0.1667, 0.3333, 0.4261], ["C", 0.3333, 0.6667, 0.4261], ["C", 0.3333, 0.1667, 0.4261], ["C", 0.5, 0.5, 0.4261], ["C", 0.6667, 0.8333, 0.4261], ["C", 0.5, 1.0, 0.4261], ["C", 0.6667, 0.3333, 0.4261], ["C", 0.8333, 0.6667, 0.4261], ["C", 0.8333, 0.1667, 0.4261], ["Si", 1.0, 0.5, 0.3841], ["Si", 0.1667, 0.8333, 0.3841], ["Si", 0.0, 0.0, 0.3841], ["Si", 0.1667, 0.3333, 0.3841], ["Si", 0.3333, 0.6667, 0.3841], ["Si", 0.3333, 0.1667, 0.3841], ["Si", 0.5, 0.5, 0.3841], ["Si", 0.6667, 0.8333, 0.3841], ["Si", 0.5, 1.0, 0.3841], ["Si", 0.6667, 0.3333, 0.3841], ["Si", 0.8333, 0.6667, 0.3841], ["Si", 0.8333, 0.1667, 0.3841], ["C", 0.1667, 0.6667, 0.3701], ["C", 0.3333, 0.0, 0.3701], ["C", 0.1667, 0.1667, 0.3701], ["C", 0.3333, 0.5, 0.3701], ["C", 0.5, 0.8333, 0.3701], ["C", 0.5, 0.3333, 0.3701], ["C", 0.6667, 0.6667, 0.3701], ["C", 0.8333, 0.0, 0.3701], ["C", 0.6667, 0.1667, 0.3701], ["C", 0.8333, 0.5, 0.3701], ["C", 0.0, 0.8333, 0.3701], ["C", 0.0, 0.3333, 0.3701], ["H", 0.1667, 0.6667, 0.3464], ["H", 0.3333, 0.0, 0.3464], ["H", 0.1667, 0.1667, 0.3464], ["H", 0.3333, 0.5, 0.3464], ["H", 0.5, 0.8333, 0.3464], ["H", 0.5, 0.3333, 0.3464], ["H", 0.6667, 0.6667, 0.3464], ["H", 0.8333, 0.0, 0.3464], ["H", 0.6667, 0.1667, 0.3464], ["H", 0.8333, 0.5, 0.3464], ["H", 0.0, 0.8333, 0.3464], ["H", 0.0, 0.3333, 0.3464], ["Si", 0.0045, 0.5029, 0.9971], ["Si", 0.1645, 0.8366, 0.9985], ["Si", 0.008, 0.0129, 0.9981], ["Si", 0.1715, 0.3378, 0.9994], ["Si", 0.3373, 0.6742, 0.9985], ["Si", 0.333, 0.1707, 0.9997], ["Si", 0.4985, 0.5043, 0.998], ["Si", 0.6674, 0.8369, 0.9992], ["Si", 0.4951, 0.0008, 0.0005], ["Si", 0.6665, 0.339, 0.9991], ["Si", 0.8363, 0.6793, 0.9986], ["Si", 0.8336, 0.1685, 0.0076], ["C", 0.1667, 0.6689, 0.0125], ["C", 0.3314, 0.0012, 0.0142], ["C", 0.1691, 0.1727, 0.0147], ["C", 0.3341, 0.5063, 0.0134], ["C", 0.503, 0.8388, 0.0137], ["C", 0.5017, 0.3388, 0.0138], ["C", 0.6671, 0.6703, 0.0131], ["C", 0.8351, 0.0023, 0.0141], ["C", 0.6656, 0.1692, 0.0137], ["C", 0.8375, 0.5071, 0.0108], ["C", 0.0017, 0.8412, 0.0135], ["C", 0.0013, 0.3371, 0.0132], ["Si", 0.1664, 0.6669, 0.0548], ["Si", 0.3322, 0.9996, 0.0556], ["Si", 0.1675, 0.1674, 0.0557], ["Si", 0.3339, 0.501, 0.0551], ["Si", 0.5, 0.8336, 0.0555], ["Si", 0.5001, 0.3349, 0.0552], ["Si", 0.6665, 0.6667, 0.0551], ["Si", 0.8338, 0.9995, 0.0564], ["Si", 0.6655, 0.1667, 0.0564], ["Si", 0.8345, 0.5024, 0.0546], ["Si", 0.0008, 0.8351, 0.0552], ["Si", 0.0013, 0.3349, 0.0562], ["C", 0.1667, 0.5, 0.0696], ["C", 0.3333, 0.8333, 0.0696], ["C", 0.1667, 1.0, 0.0696], ["C", 0.3333, 0.3333, 0.0696], ["C", 0.5, 0.6667, 0.0696], ["C", 0.5, 0.1667, 0.0696], ["C", 0.6667, 0.5, 0.0696], ["C", 0.8333, 0.8333, 0.0696], ["C", 0.6667, 1.0, 0.0696], ["C", 0.8333, 0.3333, 0.0696], ["C", 0.0, 0.6667, 0.0696], ["C", 0.0, 0.1667, 0.0696], ["Si", 0.1667, 0.5, 0.1116], ["Si", 0.3333, 0.8333, 0.1116], ["Si", 0.1667, 1.0, 0.1116], ["Si", 0.3333, 0.3333, 0.1116], ["Si", 0.5, 0.6667, 0.1116], ["Si", 0.5, 0.1667, 0.1116], ["Si", 0.6667, 0.5, 0.1116], ["Si", 0.8333, 0.8333, 0.1116], ["Si", 0.6667, 1.0, 0.1116], ["Si", 0.8333, 0.3333, 0.1116], ["Si", 0.0, 0.6667, 0.1116], ["Si", 0.0, 0.1667, 0.1116], ["C", 0.1667, 0.6667, 0.1256], ["C", 0.3333, 0.0, 0.1256], ["C", 0.1667, 0.1667, 0.1256], ["C", 0.3333, 0.5, 0.1256], ["C", 0.5, 0.8333, 0.1256], ["C", 0.5, 0.3333, 0.1256], ["C", 0.6667, 0.6667, 0.1256], ["C", 0.8333, 0.0, 0.1256], ["C", 0.6667, 0.1667, 0.1256], ["C", 0.8333, 0.5, 0.1256], ["C", 0.0, 0.8333, 0.1256], ["C", 0.0, 0.3333, 0.1256], ["Si", 0.1667, 0.6667, 0.1674], ["Si", 0.3333, 0.0, 0.1674], ["Si", 0.1667, 0.1667, 0.1674], ["Si", 0.3333, 0.5, 0.1674], ["Si", 0.5, 0.8333, 0.1674], ["Si", 0.5, 0.3333, 0.1674], ["Si", 0.6667, 0.6667, 0.1674], ["Si", 0.8333, 0.0, 0.1674], ["Si", 0.6667, 0.1667, 0.1674], ["Si", 0.8333, 0.5, 0.1674], ["Si", 0.0, 0.8333, 0.1674], ["Si", 0.0, 0.3333, 0.1674], ["C", 1.0, 0.5, 0.1812], ["C", 0.1667, 0.8333, 0.1812], ["C", 0.0, 0.0, 0.1812], ["C", 0.1667, 0.3333, 0.1812], ["C", 0.3333, 0.6667, 0.1812], ["C", 0.3333, 0.1667, 0.1812], ["C", 0.5, 0.5, 0.1812], ["C", 0.6667, 0.8333, 0.1812], ["C", 0.5, 1.0, 0.1812], ["C", 0.6667, 0.3333, 0.1812], ["C", 0.8333, 0.6667, 0.1812], ["C", 0.8333, 0.1667, 0.1812], ["Si", 1.0, 0.5, 0.2232], ["Si", 0.1667, 0.8333, 0.2232], ["Si", 0.0, 0.0, 0.2232], ["Si", 0.1667, 0.3333, 0.2232], ["Si", 0.3333, 0.6667, 0.2232], ["Si", 0.3333, 0.1667, 0.2232], ["Si", 0.5, 0.5, 0.2232], ["Si", 0.6667, 0.8333, 0.2232], ["Si", 0.5, 1.0, 0.2232], ["Si", 0.6667, 0.3333, 0.2232], ["Si", 0.8333, 0.6667, 0.2232], ["Si", 0.8333, 0.1667, 0.2232], ["C", 0.1667, 0.6667, 0.2372], ["C", 0.3333, 0.0, 0.2372], ["C", 0.1667, 0.1667, 0.2372], ["C", 0.3333, 0.5, 0.2372], ["C", 0.5, 0.8333, 0.2372], ["C", 0.5, 0.3333, 0.2372], ["C", 0.6667, 0.6667, 0.2372], ["C", 0.8333, 0.0, 0.2372], ["C", 0.6667, 0.1667, 0.2372], ["C", 0.8333, 0.5, 0.2372], ["C", 0.0, 0.8333, 0.2372], ["C", 0.0, 0.3333, 0.2372], ["H", 0.1667, 0.6667, 0.2609], ["H", 0.3333, 0.0, 0.2609], ["H", 0.1667, 0.1667, 0.2609], ["H", 0.3333, 0.5, 0.2609], ["H", 0.5, 0.8333, 0.2609], ["H", 0.5, 0.3333, 0.2609], ["H", 0.6667, 0.6667, 0.2609], ["H", 0.8333, 0.0, 0.2609], ["H", 0.6667, 0.1667, 0.2609], ["H", 0.8333, 0.5, 0.2609], ["H", 0.0, 0.8333, 0.2609], ["H", 0.0, 0.3333, 0.2609], ["O", 0.1756, 0.1695, 0.7664], ["N", 0.009, 0.0298, 0.9605], ["O", 0.5194, 0.6304, 0.6906], ["O", 0.2276, 0.7304, 0.6833], ["Si", 0.5844, 0.874, 0.8276], ["O", 0.2955, 0.7867, 0.9088], ["Si", 0.1862, 0.5885, 0.6648], ["Al", 0.1746, 0.9631, 0.6722], ["O", 0.2304, 0.7606, 0.8022], ["O", 0.8274, 0.9862, 0.9049], ["O", 0.9747, 0.6144, 0.9161], ["O", 0.8227, 0.1911, 0.6442], ["O", 0.9368, 0.8415, 0.9132], ["O", 0.662, 0.663, 0.7833], ["Si", 0.7075, 0.594, 0.8103], ["O", 0.697, 0.37, 0.8739], ["Al", 0.4647, 0.6111, 0.7753], ["Si", 0.0731, 0.9952, 0.7696], ["O", 0.6177, 0.2116, 0.695], ["O", 0.8522, 0.6773, 0.6414], ["O", 0.4139, 0.6204, 0.9053], ["O", 0.8163, 0.5329, 0.7983], ["O", 0.2807, 0.5797, 0.7767], ["Al", 0.187, 0.1918, 0.9465], ["Si", 0.8694, 0.8905, 0.8257], ["O", 0.1337, 0.4772, 0.8168], ["O", 0.7258, 0.1296, 0.874], ["Si", 0.6763, 0.9767, 0.8905], ["Al", 0.7484, 0.7741, 0.7484], ["Si", 0.3545, 0.2599, 0.7698], ["O", 0.8421, 0.6758, 0.7458], ["O", 0.0067, 0.827, 0.6926], ["O", 0.0362, 0.6023, 0.7621], ["Si", 0.0641, 0.1692, 0.6651], ["O", 0.5327, 0.8798, 0.6976], ["O", 0.6551, 0.3142, 0.9639], ["Si", 0.0231, 0.3596, 0.7057], ["O", 0.129, 0.5003, 0.9001], ["O", 0.6578, 0.8328, 0.6476], ["Al", 0.9589, 0.9529, 0.7075], ["Si", 0.2919, 0.6517, 0.8932], ["O", 0.8701, 0.3307, 0.9128], ["N", 0.4082, 0.267, 0.8641], ["O", 0.7441, 0.395, 0.7477], ["O", 0.1513, 0.8243, 0.9624], ["O", 0.8015, 0.7201, 0.8335], ["O", 0.4429, 0.3402, 0.6887], ["O", 0.1716, 0.3327, 0.9639], ["Al", 0.1114, 0.4393, 0.8563], ["N", 0.17, 0.9168, 0.7595], ["O", 0.685, 0.8493, 0.9635], ["O", 0.5726, 0.7708, 0.7505], ["O", 0.5775, 0.9405, 0.9179], ["Si", 0.9638, 0.9722, 0.8909], ["O", 0.7088, 0.5479, 0.6904], ["Al", 0.0044, 0.7554, 0.9383], ["O", 0.5666, 0.4662, 0.8251], ["Si", 0.2537, 0.2551, 0.8808], ["Si", 0.6198, 0.7999, 0.6828], ["N", 0.3313, 0.1696, 0.9625], ["O", 0.0535, 0.3618, 0.7399], ["O", 0.4614, 0.7077, 0.8138], ["Si", 0.4875, 0.2903, 0.8295], ["O", 0.3269, 0.1477, 0.6441], ["O", 0.9311, 0.9506, 0.7468], ["O", 0.5762, 0.4772, 0.9066], ["Al", 0.5054, 0.8849, 0.7386], ["O", 0.4156, 0.43, 0.7695], ["O", 0.1607, 0.8548, 0.6419], ["O", 0.971, 0.1954, 0.6908], ["O", 0.1309, 0.0944, 0.8953], ["O", 0.4947, 0.515, 0.9626], ["N", 0.3965, 0.1881, 0.7998], ["O", 0.1717, 0.4672, 0.688], ["O", 0.7663, 0.8537, 0.7039], ["O", 0.1705, 0.3156, 0.8612], ["O", 0.6533, 0.319, 0.6446], ["O", 0.5236, 0.5081, 0.6428], ["O", 0.5101, 0.1909, 0.911], ["Al", 0.0748, 0.4361, 0.7751], ["O", 0.85, 0.7149, 0.962], ["Al", 0.5192, 0.1047, 0.7944], ["Si", 0.5467, 0.3304, 0.8916], ["O", 0.6314, 0.2584, 0.8217], ["Al", 0.389, 0.8926, 0.6766], ["Al", 0.7639, 0.2798, 0.6693], ["O", 0.2646, 0.6343, 0.8558], ["Si", 0.0006, 0.4857, 0.9248], ["N", 0.5352, 0.062, 0.7536], ["Al", 0.3376, 0.0124, 0.7353], ["Al", 0.8227, 0.3701, 0.8176], ["Si", 0.7958, 0.2989, 0.8808], ["Al", 0.4592, 0.1962, 0.6745], ["O", 0.5249, 0.975, 0.8166], ["O", 0.7431, 0.9199, 0.8135], ["O", 0.4836, 0.9848, 0.6442], ["Si", 0.857, 0.5479, 0.7604], ["O", 0.0374, 0.5252, 0.6438], ["O", 0.3249, 0.6448, 0.6422], ["O", 0.9164, 0.3807, 0.8531], ["O", 0.354, 0.7015, 0.9632], ["O", 0.1226, 0.0909, 0.6893], ["O", 0.0147, 0.4858, 0.9607], ["Si", 0.1858, 0.7695, 0.7674], ["Al", 0.4931, 0.1763, 0.9486], ["Al", 0.421, 0.8485, 0.9388], ["O", 0.9935, 0.9401, 0.8011], ["O", 0.3148, 0.8053, 0.7434], ["Al", 0.6051, 0.239, 0.7332], ["O", 0.6033, 0.8614, 0.8629], ["N", 0.3387, 0.0159, 0.6943], ["Si", 0.2773, 0.6411, 0.8131], ["O", 0.9007, 0.3965, 0.6941], ["O", 0.1578, 0.3059, 0.6436], ["O", 0.9914, 0.0239, 0.6433], ["O", 0.9414, 0.9691, 0.856], ["O", 0.4194, 0.2129, 0.7412], ["Al", 0.8758, 0.6647, 0.6776], ["Si", 0.5473, 0.5008, 0.6783], ["Al", 0.447, 0.4996, 0.9256], ["O", 0.8987, 0.3309, 0.7893], ["O", 0.4812, 0.0066, 0.9635], ["O", 0.2933, 0.3236, 0.9147], ["Al", 0.8427, 0.8814, 0.9454]]}, "structure_after_r2scan": {"lattice_angstrom": [[9.228, 5.328, 0.0], [-9.228, 5.328, 0.0], [0.0, 0.0, 45.126]], "sites_fractional": [["Si", 0.005, 0.502, 0.6078], ["Si", 0.1651, 0.8362, 0.6069], ["Si", 0.9963, 1.0, 0.6062], ["Si", 0.1652, 0.3263, 0.6064], ["Si", 0.3301, 0.6599, 0.6065], ["Si", 0.3327, 0.1607, 0.6076], ["Si", 0.5029, 0.4977, 0.6073], ["Si", 0.6631, 0.8298, 0.6099], ["Si", 0.4938, 0.9928, 0.6083], ["Si", 0.663, 0.3285, 0.608], ["Si", 0.8349, 0.6671, 0.6065], ["Si", 0.8279, 0.1682, 0.6088], ["C", 0.1671, 0.6681, 0.5933], ["C", 0.333, 0.9976, 0.5927], ["C", 0.1664, 0.1624, 0.593], ["C", 0.3328, 0.4945, 0.5937], ["C", 0.4982, 0.8282, 0.5946], ["C", 0.4985, 0.33, 0.5938], ["C", 0.6667, 0.6671, 0.5939], ["C", 0.828, 0.9989, 0.5951], ["C", 0.6613, 0.162, 0.5938], ["C", 0.8336, 0.4969, 0.5947], ["C", 0.9985, 0.8347, 0.5927], ["C", 0.9997, 0.332, 0.5941], ["Si", 0.1668, 0.6672, 0.5515], ["Si", 0.3336, 0.9998, 0.5514], ["Si", 0.167, 0.1657, 0.5513], ["Si", 0.3332, 0.4987, 0.5516], ["Si", 0.5, 0.8325, 0.552], ["Si", 0.4996, 0.3323, 0.5518], ["Si", 0.6666, 0.6674, 0.5518], ["Si", 0.8315, 0.9994, 0.5522], ["Si", 0.6653, 0.1655, 0.552], ["Si", 0.8334, 0.499, 0.552], ["Si", 0.0, 0.8341, 0.5512], ["Si", 0.9996, 0.333, 0.5519], ["C", 0.1667, 0.5, 0.5377], ["C", 0.3333, 0.8333, 0.5377], ["C", 0.1667, 1.0, 0.5377], ["C", 0.3333, 0.3333, 0.5377], ["C", 0.5, 0.6667, 0.5377], ["C", 0.5, 0.1667, 0.5377], ["C", 0.6667, 0.5, 0.5377], ["C", 0.8333, 0.8333, 0.5377], ["C", 0.6667, 1.0, 0.5377], ["C", 0.8333, 0.3333, 0.5377], ["C", 0.0, 0.6667, 0.5377], ["C", 0.0, 0.1667, 0.5377], ["Si", 0.1667, 0.5, 0.4957], ["Si", 0.3333, 0.8333, 0.4957], ["Si", 0.1667, 1.0, 0.4957], ["Si", 0.3333, 0.3333, 0.4957], ["Si", 0.5, 0.6667, 0.4957], ["Si", 0.5, 0.1667, 0.4957], ["Si", 0.6667, 0.5, 0.4957], ["Si", 0.8333, 0.8333, 0.4957], ["Si", 0.6667, 1.0, 0.4957], ["Si", 0.8333, 0.3333, 0.4957], ["Si", 0.0, 0.6667, 0.4957], ["Si", 0.0, 0.1667, 0.4957], ["C", 0.1667, 0.6667, 0.4817], ["C", 0.3333, 0.0, 0.4817], ["C", 0.1667, 0.1667, 0.4817], ["C", 0.3333, 0.5, 0.4817], ["C", 0.5, 0.8333, 0.4817], ["C", 0.5, 0.3333, 0.4817], ["C", 0.6667, 0.6667, 0.4817], ["C", 0.8333, 0.0, 0.4817], ["C", 0.6667, 0.1667, 0.4817], ["C", 0.8333, 0.5, 0.4817], ["C", 0.0, 0.8333, 0.4817], ["C", 0.0, 0.3333, 0.4817], ["Si", 0.1667, 0.6667, 0.4399], ["Si", 0.3333, 0.0, 0.4399], ["Si", 0.1667, 0.1667, 0.4399], ["Si", 0.3333, 0.5, 0.4399], ["Si", 0.5, 0.8333, 0.4399], ["Si", 0.5, 0.3333, 0.4399], ["Si", 0.6667, 0.6667, 0.4399], ["Si", 0.8333, 0.0, 0.4399], ["Si", 0.6667, 0.1667, 0.4399], ["Si", 0.8333, 0.5, 0.4399], ["Si", 0.0, 0.8333, 0.4399], ["Si", 0.0, 0.3333, 0.4399], ["C", 1.0, 0.5, 0.4261], ["C", 0.1667, 0.8333, 0.4261], ["C", 0.0, 0.0, 0.4261], ["C", 0.1667, 0.3333, 0.4261], ["C", 0.3333, 0.6667, 0.4261], ["C", 0.3333, 0.1667, 0.4261], ["C", 0.5, 0.5, 0.4261], ["C", 0.6667, 0.8333, 0.4261], ["C", 0.5, 1.0, 0.4261], ["C", 0.6667, 0.3333, 0.4261], ["C", 0.8333, 0.6667, 0.4261], ["C", 0.8333, 0.1667, 0.4261], ["Si", 1.0, 0.5, 0.3841], ["Si", 0.1667, 0.8333, 0.3841], ["Si", 0.0, 0.0, 0.3841], ["Si", 0.1667, 0.3333, 0.3841], ["Si", 0.3333, 0.6667, 0.3841], ["Si", 0.3333, 0.1667, 0.3841], ["Si", 0.5, 0.5, 0.3841], ["Si", 0.6667, 0.8333, 0.3841], ["Si", 0.5, 1.0, 0.3841], ["Si", 0.6667, 0.3333, 0.3841], ["Si", 0.8333, 0.6667, 0.3841], ["Si", 0.8333, 0.1667, 0.3841], ["C", 0.1667, 0.6667, 0.3701], ["C", 0.3333, 0.0, 0.3701], ["C", 0.1667, 0.1667, 0.3701], ["C", 0.3333, 0.5, 0.3701], ["C", 0.5, 0.8333, 0.3701], ["C", 0.5, 0.3333, 0.3701], ["C", 0.6667, 0.6667, 0.3701], ["C", 0.8333, 0.0, 0.3701], ["C", 0.6667, 0.1667, 0.3701], ["C", 0.8333, 0.5, 0.3701], ["C", 0.0, 0.8333, 0.3701], ["C", 0.0, 0.3333, 0.3701], ["H", 0.1667, 0.6667, 0.3464], ["H", 0.3333, 0.0, 0.3464], ["H", 0.1667, 0.1667, 0.3464], ["H", 0.3333, 0.5, 0.3464], ["H", 0.5, 0.8333, 0.3464], ["H", 0.5, 0.3333, 0.3464], ["H", 0.6667, 0.6667, 0.3464], ["H", 0.8333, 0.0, 0.3464], ["H", 0.6667, 0.1667, 0.3464], ["H", 0.8333, 0.5, 0.3464], ["H", 0.0, 0.8333, 0.3464], ["H", 0.0, 0.3333, 0.3464], ["Si", 0.0037, 0.5, 0.9976], ["Si", 0.1636, 0.8333, 0.9986], ["Si", 0.0071, 0.0103, 0.9984], ["Si", 0.1714, 0.3362, 0.9995], ["Si", 0.337, 0.6718, 0.9986], ["Si", 0.3336, 0.1685, 0.9998], ["Si", 0.4986, 0.5022, 0.9982], ["Si", 0.6677, 0.8349, 0.9995], ["Si", 0.495, 0.998, 0.0006], ["Si", 0.6659, 0.3361, 0.9992], ["Si", 0.8355, 0.6759, 0.999], ["Si", 0.8332, 0.1666, 0.0074], ["C", 0.1666, 0.6667, 0.0125], ["C", 0.3311, 0.9988, 0.0141], ["C", 0.1692, 0.1709, 0.0146], ["C", 0.3342, 0.5045, 0.0133], ["C", 0.5028, 0.8366, 0.0137], ["C", 0.5017, 0.3371, 0.0138], ["C", 0.6668, 0.668, 0.0132], ["C", 0.8349, 0.0009, 0.0141], ["C", 0.6654, 0.167, 0.0137], ["C", 0.8369, 0.5046, 0.0109], ["C", 0.0014, 0.8388, 0.0136], ["C", 0.0012, 0.3351, 0.0133], ["Si", 0.1663, 0.6665, 0.0549], ["Si", 0.3319, 0.999, 0.0556], ["Si", 0.1675, 0.167, 0.0557], ["Si", 0.3338, 0.5007, 0.0551], ["Si", 0.5001, 0.8333, 0.0555], ["Si", 0.5001, 0.3346, 0.0553], ["Si", 0.6662, 0.6663, 0.0552], ["Si", 0.8337, 0.9994, 0.0564], ["Si", 0.6655, 0.1662, 0.0564], ["Si", 0.8342, 0.5017, 0.0546], ["Si", 0.0008, 0.8348, 0.0552], ["Si", 0.001, 0.3343, 0.0562], ["C", 0.1667, 0.5, 0.0696], ["C", 0.3333, 0.8333, 0.0696], ["C", 0.1667, 1.0, 0.0696], ["C", 0.3333, 0.3333, 0.0696], ["C", 0.5, 0.6667, 0.0696], ["C", 0.5, 0.1667, 0.0696], ["C", 0.6667, 0.5, 0.0696], ["C", 0.8333, 0.8333, 0.0696], ["C", 0.6667, 1.0, 0.0696], ["C", 0.8333, 0.3333, 0.0696], ["C", 0.0, 0.6667, 0.0696], ["C", 0.0, 0.1667, 0.0696], ["Si", 0.1667, 0.5, 0.1116], ["Si", 0.3333, 0.8333, 0.1116], ["Si", 0.1667, 1.0, 0.1116], ["Si", 0.3333, 0.3333, 0.1116], ["Si", 0.5, 0.6667, 0.1116], ["Si", 0.5, 0.1667, 0.1116], ["Si", 0.6667, 0.5, 0.1116], ["Si", 0.8333, 0.8333, 0.1116], ["Si", 0.6667, 1.0, 0.1116], ["Si", 0.8333, 0.3333, 0.1116], ["Si", 0.0, 0.6667, 0.1116], ["Si", 0.0, 0.1667, 0.1116], ["C", 0.1667, 0.6667, 0.1256], ["C", 0.3333, 0.0, 0.1256], ["C", 0.1667, 0.1667, 0.1256], ["C", 0.3333, 0.5, 0.1256], ["C", 0.5, 0.8333, 0.1256], ["C", 0.5, 0.3333, 0.1256], ["C", 0.6667, 0.6667, 0.1256], ["C", 0.8333, 0.0, 0.1256], ["C", 0.6667, 0.1667, 0.1256], ["C", 0.8333, 0.5, 0.1256], ["C", 0.0, 0.8333, 0.1256], ["C", 0.0, 0.3333, 0.1256], ["Si", 0.1667, 0.6667, 0.1674], ["Si", 0.3333, 0.0, 0.1674], ["Si", 0.1667, 0.1667, 0.1674], ["Si", 0.3333, 0.5, 0.1674], ["Si", 0.5, 0.8333, 0.1674], ["Si", 0.5, 0.3333, 0.1674], ["Si", 0.6667, 0.6667, 0.1674], ["Si", 0.8333, 0.0, 0.1674], ["Si", 0.6667, 0.1667, 0.1674], ["Si", 0.8333, 0.5, 0.1674], ["Si", 0.0, 0.8333, 0.1674], ["Si", 0.0, 0.3333, 0.1674], ["C", 1.0, 0.5, 0.1812], ["C", 0.1667, 0.8333, 0.1812], ["C", 0.0, 0.0, 0.1812], ["C", 0.1667, 0.3333, 0.1812], ["C", 0.3333, 0.6667, 0.1812], ["C", 0.3333, 0.1667, 0.1812], ["C", 0.5, 0.5, 0.1812], ["C", 0.6667, 0.8333, 0.1812], ["C", 0.5, 1.0, 0.1812], ["C", 0.6667, 0.3333, 0.1812], ["C", 0.8333, 0.6667, 0.1812], ["C", 0.8333, 0.1667, 0.1812], ["Si", 1.0, 0.5, 0.2232], ["Si", 0.1667, 0.8333, 0.2232], ["Si", 0.0, 0.0, 0.2232], ["Si", 0.1667, 0.3333, 0.2232], ["Si", 0.3333, 0.6667, 0.2232], ["Si", 0.3333, 0.1667, 0.2232], ["Si", 0.5, 0.5, 0.2232], ["Si", 0.6667, 0.8333, 0.2232], ["Si", 0.5, 1.0, 0.2232], ["Si", 0.6667, 0.3333, 0.2232], ["Si", 0.8333, 0.6667, 0.2232], ["Si", 0.8333, 0.1667, 0.2232], ["C", 0.1667, 0.6667, 0.2372], ["C", 0.3333, 0.0, 0.2372], ["C", 0.1667, 0.1667, 0.2372], ["C", 0.3333, 0.5, 0.2372], ["C", 0.5, 0.8333, 0.2372], ["C", 0.5, 0.3333, 0.2372], ["C", 0.6667, 0.6667, 0.2372], ["C", 0.8333, 0.0, 0.2372], ["C", 0.6667, 0.1667, 0.2372], ["C", 0.8333, 0.5, 0.2372], ["C", 0.0, 0.8333, 0.2372], ["C", 0.0, 0.3333, 0.2372], ["H", 0.1667, 0.6667, 0.2609], ["H", 0.3333, 0.0, 0.2609], ["H", 0.1667, 0.1667, 0.2609], ["H", 0.3333, 0.5, 0.2609], ["H", 0.5, 0.8333, 0.2609], ["H", 0.5, 0.3333, 0.2609], ["H", 0.6667, 0.6667, 0.2609], ["H", 0.8333, 0.0, 0.2609], ["H", 0.6667, 0.1667, 0.2609], ["H", 0.8333, 0.5, 0.2609], ["H", 0.0, 0.8333, 0.2609], ["H", 0.0, 0.3333, 0.2609], ["O", 0.1751, 0.1552, 0.7669], ["N", 0.0082, 0.0268, 0.9605], ["O", 0.513, 0.6238, 0.6902], ["O", 0.2215, 0.7161, 0.6848], ["Si", 0.5843, 0.8604, 0.8275], ["O", 0.2985, 0.7788, 0.9085], ["Si", 0.178, 0.5759, 0.6654], ["Al", 0.1722, 0.9579, 0.6725], ["O", 0.228, 0.7441, 0.8023], ["O", 0.8286, 0.9772, 0.9045], ["O", 0.9745, 0.6057, 0.9159], ["O", 0.8227, 0.1842, 0.6447], ["O", 0.9362, 0.8323, 0.9134], ["O", 0.6622, 0.6489, 0.7826], ["Si", 0.7075, 0.5799, 0.8097], ["O", 0.6977, 0.3601, 0.8742], ["Al", 0.4657, 0.5975, 0.7749], ["Si", 0.0714, 0.981, 0.7692], ["O", 0.6122, 0.2041, 0.6948], ["O", 0.8483, 0.6804, 0.6416], ["O", 0.4128, 0.6073, 0.9049], ["O", 0.818, 0.5203, 0.7981], ["O", 0.2815, 0.5657, 0.7767], ["Al", 0.186, 0.1864, 0.9476], ["Si", 0.8681, 0.8754, 0.8253], ["O", 0.1371, 0.4614, 0.817], ["O", 0.728, 0.121, 0.874], ["Si", 0.6772, 0.9676, 0.8903], ["Al", 0.7505, 0.764, 0.7473], ["Si", 0.354, 0.2457, 0.77], ["O", 0.8459, 0.6664, 0.7458], ["O", 0.0014, 0.8391, 0.6926], ["O", 0.0361, 0.5877, 0.7618], ["Si", 0.0753, 0.1658, 0.6642], ["O", 0.5279, 0.8714, 0.6973], ["O", 0.6533, 0.3091, 0.9641], ["Si", 0.0185, 0.3371, 0.7067], ["O", 0.1291, 0.4914, 0.9006], ["O", 0.6566, 0.8281, 0.6476], ["Al", 0.9588, 0.9755, 0.7066], ["Si", 0.2922, 0.6416, 0.8933], ["O", 0.8711, 0.3216, 0.9131], ["N", 0.4089, 0.2554, 0.8641], ["O", 0.7419, 0.3827, 0.7481], ["O", 0.1482, 0.8177, 0.9625], ["O", 0.8008, 0.7054, 0.833], ["O", 0.441, 0.3347, 0.6892], ["O", 0.1728, 0.3301, 0.9639], ["Al", 0.1121, 0.4277, 0.8565], ["N", 0.1685, 0.9022, 0.7596], ["O", 0.6868, 0.8467, 0.9637], ["O", 0.5728, 0.7587, 0.7503], ["O", 0.5787, 0.9312, 0.9178], ["Si", 0.9637, 0.9602, 0.8905], ["O", 0.7051, 0.5471, 0.6909], ["Al", 0.0007, 0.7446, 0.9386], ["O", 0.5683, 0.4524, 0.8249], ["Si", 0.2534, 0.2418, 0.8807], ["Si", 0.6155, 0.7936, 0.6825], ["N", 0.3325, 0.1663, 0.9626], ["O", 0.0561, 0.3403, 0.7406], ["O", 0.4615, 0.6933, 0.8142], ["Si", 0.4893, 0.2768, 0.8295], ["O", 0.3279, 0.1447, 0.644], ["O", 0.931, 0.9441, 0.7463], ["O", 0.5735, 0.4637, 0.9071], ["Al", 0.5049, 0.873, 0.7385], ["O", 0.4151, 0.4159, 0.7701], ["O", 0.162, 0.8491, 0.6425], ["O", 0.968, 0.167, 0.692], ["O", 0.132, 0.0792, 0.8937], ["O", 0.4949, 0.5105, 0.9627], ["N", 0.3991, 0.1757, 0.7997], ["O", 0.1615, 0.4491, 0.6879], ["O", 0.763, 0.8476, 0.7035], ["O", 0.1696, 0.3032, 0.8615], ["O", 0.6543, 0.3158, 0.6446], ["O", 0.5208, 0.502, 0.6428], ["O", 0.5106, 0.1792, 0.911], ["Al", 0.0771, 0.419, 0.7755], ["O", 0.849, 0.7095, 0.9623], ["Al", 0.5194, 0.0909, 0.794], ["Si", 0.5463, 0.3188, 0.8917], ["O", 0.6331, 0.2449, 0.8218], ["Al", 0.3807, 0.8794, 0.6758], ["Al", 0.7587, 0.2701, 0.6691], ["O", 0.263, 0.6222, 0.856], ["Si", 0.0008, 0.4777, 0.9252], ["N", 0.5351, 0.0498, 0.7534], ["Al", 0.3356, 0.9978, 0.7352], ["Al", 0.8233, 0.3562, 0.8174], ["Si", 0.7975, 0.2902, 0.881], ["Al", 0.4542, 0.1884, 0.675], ["O", 0.5248, 0.9605, 0.816], ["O", 0.7421, 0.9055, 0.8132], ["O", 0.4804, 0.9779, 0.6443], ["Si", 0.8581, 0.5361, 0.7602], ["O", 0.0305, 0.515, 0.6445], ["O", 0.318, 0.638, 0.6428], ["O", 0.9178, 0.3708, 0.8532], ["O", 0.354, 0.6974, 0.9632], ["O", 0.1406, 0.0987, 0.6888], ["O", 0.0132, 0.4802, 0.9611], ["Si", 0.1851, 0.7554, 0.7674], ["Al", 0.4928, 0.1705, 0.9487], ["Al", 0.4223, 0.8435, 0.9388], ["O", 0.9918, 0.9244, 0.8007], ["O", 0.3149, 0.7922, 0.7436], ["Al", 0.6032, 0.2269, 0.7331], ["O", 0.6042, 0.8516, 0.8629], ["N", 0.3354, 0.0046, 0.6943], ["Si", 0.2776, 0.6267, 0.813], ["O", 0.8906, 0.3641, 0.6963], ["O", 0.1583, 0.3041, 0.6432], ["O", 0.9981, 0.0201, 0.6433], ["O", 0.9376, 0.954, 0.8557], ["O", 0.4173, 0.199, 0.7412], ["Al", 0.865, 0.6806, 0.6782], ["Si", 0.5427, 0.4947, 0.6782], ["Al", 0.4448, 0.4874, 0.9259], ["O", 0.901, 0.3171, 0.7894], ["O", 0.4813, 0.0017, 0.9635], ["O", 0.2902, 0.3104, 0.9146], ["Al", 0.843, 0.8771, 0.9455]]}, "definitions": "The barrier for holes is the channel's valence edge less the insulator's, and that for electrons is the insulator's conduction edge less the channel's. By our own rule, the glass's valence edge passes over one filled level for every 20 anions, which in oxides usually puts it 0.2 to 0.7 eV under the highest, and with nitrogen can put it further. Its conduction edge passes over up to as many empty levels that are spread over fewer than ten atoms.", "run_times": ["r²SCAN and HSE06 on the channel's crystal (8 atoms): 8 s on 16 vCPUs (Intel Xeon).", "melt, quench and vibrations of the glass with PET-MAD, 6 runs (123 atoms): 2,632 to 2,763 s each on 4 vCPUs (AMD EPYC).", "r²SCAN relaxation of the glass in the DFT code, 6 runs (123 atoms): 181 to 323 s each on 16 vCPUs (AMD EPYC, Intel Xeon).", "levels of the glass in the DFT code, once with HSE06 and twice with dielectric-dependent PBE0, 6 runs (123 atoms): 155 to 327 s each on 16 vCPUs (AMD EPYC).", "melt and quench of the insulator on the channel with PET-MAD, 10 runs (292 atoms): 1,118 to 3,068 s each on 16 vCPUs (AMD EPYC).", "r²SCAN relaxation of the stack in the DFT code, 10 runs (388 atoms): 164 to 486 s each on 16 vCPUs (AMD EPYC, Intel Xeon)."]}